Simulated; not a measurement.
{"formula": "C8H4KNO2", "space_group": "P2_1/c", "property": "band gap", "method": {"name": "HSE06, without phonons or spin–orbit coupling, but for the values that name the coupling", "program": "dft", "known_error": "In our tests on 150 semiconductors to which it gave 1 to 4 eV, HSE06 missed the measured gap by 0.3 eV on average, and was up to about 1 eV too narrow in ionic ones."}, "structure": {"cell": {"a": 3.732, "b": 26.897, "c": 7.407, "beta": 106.25}, "sites": [["K", "4e", 0.2475, 0.03, 0.2421], ["C", "4e", 0.0819, 0.0723, 0.6488], ["C", "4e", 0.1265, 0.1555, 0.4707], ["C", "4e", 0.2139, 0.1235, 0.6224], ["C", "4e", 0.2923, 0.2026, 0.4987], ["C", "4e", 0.3759, 0.6831, 0.6771], ["C", "4e", 0.4582, 0.1368, 0.7942], ["C", "4e", 0.4786, 0.0927, 0.9203], ["C", "4e", 0.465, 0.7162, 0.8287], ["O", "4e", 0.1516, 0.5487, 0.9725], ["O", "4e", 0.3297, 0.5906, 0.4141], ["N", "4e", 0.2514, 0.0555, 0.8266], ["H", "4e", 0.0635, 0.6447, 0.1632], ["H", "4e", 0.2334, 0.2293, 0.3846], ["H", "4e", 0.1826, 0.6932, 0.5432], ["H", "4e", 0.3429, 0.753, 0.8127]], "relaxed_in": "r²SCAN+rVV10", "starting_structure": "a measured one from the Crystallography Open Database"}, "values": {"band_gap_eV": 3.81, "gap_type": "direct", "valence_top_at": "Γ", "conduction_bottom_at": "Γ", "least_direct_gap_eV": 3.81, "band_gap_with_spin_orbit_eV": 3.81}, "ground_state": {"method": "r²SCAN+rVV10", "program": "dft", "energy_above_hull_meV_per_atom": 187, "band_gap_eV": 3.01, "magnetic_order": "none"}, "notes_on_the_results": {"notes": ["Spin–orbit coupling doesn't change the gap in r²SCAN on this structure, and so is taken not to change HSE06's.", "The remaining notes are on the crystal's structure and ground state.", "Its volume ends 5% smaller than in the measured structure from which it began. The calculation leaves out thermal and zero-point expansion."]}, "run_times": {"this_property": ["HSE06 single point with band energies (64 atoms, 12 k-points, bands at 6 k-points): 34 s on 32 vCPUs (AMD EPYC).", "r²SCAN single point, 2 runs (64 atoms): 11 s (18 k-points) and 22 s (60 k-points) on 16 vCPUs (AMD EPYC).", "r²SCAN single point with band energies, 2 runs (64 atoms, 18 k-points): 12 s (bands at 10 k-points) and 31 s (bands at 71 k-points) on 16 vCPUs (AMD EPYC).", "r²SCAN+SOC single point with band energies (64 atoms, 18 k-points, with a search for the band edges over many further k-points): 39 s on 16 vCPUs (AMD EPYC).", "Together these used 49 vCPU-minutes.", "Of these, the runs added for a study of the band edges with spin–orbit coupling (methods run: r²SCAN, r²SCAN+SOC) used 31 vCPU-minutes.", "A calculation may also rest on runs that weren't added for it."]}}